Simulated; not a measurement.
{"formula": "Cu2HgGeSeS3", "space_group": "Cm", "property": "point defect", "of": {"defect": "Sb on Ge's site"}, "method": {"name": "HSE06 supercell at one k-point, with the atoms held where r²SCAN left them after a search in PBEsol, and corrected for its size", "program": "VASP 6.6.1, with our DFT code for the band gap and the permittivities, our DFT code for the step to the valence-band top, and pydefect 0.10.1 for the correction", "known_error": "Twenty donors' levels were 0.13 eV from measured ones on average, but the eight deeper than 0.1 eV were 0.3 off and the worst 1.2. Any check of this hybrid's levels against measurement, here or in the notes, used r²SCAN's step from the supercell's highest filled level to the valence-band top. None was repeated with the hybrid's own step, which is used here. That step is calculated in our DFT code, and is taken to be the same in VASP."}, "notes": ["Only the nearest neighbours are listed, so longer bonds may be left out.", "The remaining notes are on the crystal's structure and ground state.", "r²SCAN puts Cu's and Ag's filled d levels too high, so such a compound's gap is typically 0.6 to 1.1 eV too narrow, and can close."], "caution": "Some of these results are doubtful; see the notes after them.", "values": {"host_band_gap_eV": 0.94, "stable_charges": [1, 0], "transition_levels": [{"charges": "+1/0", "above_valence_band_eV": 0.85, "below_conduction_band_eV": 0.09}]}, "structure": {"cell": {"a": 7.894, "b": 7.877, "c": 6.596, "beta": 126.21}, "sites": [["Cu", "4b", 0, 0.2351, 0], ["Hg", "2a", 0.4911, 0, 0.4839], ["Ge", "2a", 0.9815, 0, 0.4806], ["Se", "2a", 0.3548, 0, 0.7649], ["S", "2a", 0.8938, 0, 0.7505], ["S", "4b", 0.3546, 0.2751, 0.2156]], "relaxed_in": "r²SCAN", "starting_structure": "a calculated one from the Open Quantum Materials Database"}, "ground_state": {"method": "r²SCAN", "program": "our DFT code", "energy_above_hull_meV_per_atom": 24, "magnetic_order": "none"}, "notes_on_the_results": {"notes": ["Charges from +1 to −1 were calculated, in a supercell of 48 atoms whose images lie 10.3 Å apart. There, at one mean-value k-point, away from Γ, VASP relaxed eleven defect structures with PBEsol, and then, with r²SCAN, the best at each charge that the defect held. A relaxation stops, often at its first step in the second functional, once it is predicted to gain under 4 meV more in the first or 8 meV in the second, and that gain is counted. One that runs out of steps may have up to 50 meV left. The size correction (after Kumagai and Oba) uses a static permittivity of 12.9 to 16.3 by axis, from our DFT code's perturbation theory with r²SCAN. That functional gives this crystal a direct gap of only 0.24 eV, so the permittivity is a rough one, from a coarse k-mesh that avoids the points of high symmetry.", "VASP then ran HSE06 on three of the defect's structures and on the perfect cell, with the atoms held. Those are the states that were stable in r²SCAN or might become so, and the hybrid hasn't tested any other charge. The valence-band top is the perfect cell's highest level, moved by HSE06's own step from its k-point to the true top, and the gap of 0.9 eV is HSE06's by our DFT code. These values leave out spin–orbit coupling, which hardly changes the ground state's gap. The step from the perfect cell's highest filled level to the valence-band top is 0.24 eV, by two HSE06 runs in our DFT code on r²SCAN's structures: the perfect supercell at its one k-point, and the crystal's own cell on a k-mesh. Having only one k-point shifts that level, usually downwards through the exact exchange, and counting the step from it cancels that error.", "As the Fermi level rises through the gap, the defect's charge goes from +1 to 0. (+1/0) lies 0.85 eV above the valence-band top and 0.09 eV below the conduction-band bottom. No negative state was found to be stable in the gap (though the crossing (0/−1) lies only 0.05 eV inside the conduction band).", "Counting from the valence-band top, the study from r²SCAN's energies, in the same gap, has (+1/0) at 0.84 eV.", "At a charge of +1, it has 3 S at 2.44 Å and 1 Se at 2.56 Å, where Ge had 3 S at 2.26 Å and 1 Se at 2.38 Å. At a charge of 0, with one unpaired electron and 66% of the atoms' spin on three S and one Sb, it has 3 S at 2.52 to 2.55 Å and 1 Se at 2.63 Å, where Ge had 3 S at 2.26 Å and 1 Se at 2.38 Å."]}, "run_times": {"this_property": ["Our DFT code, r²SCAN single point (8 atoms, 60 k-points): 10 s on 4 vCPUs (AMD EPYC).", "Our DFT code, HSE06 single point with band energies, 2 runs (8 atoms, 100 k-points): 84 s (bands at 3 k-points) and 1.8 min (bands at 5 k-points) on 16 vCPUs (AMD EPYC).", "Our DFT code, HSE06 single point (8 atoms, 100 k-points): 56 s on 16 vCPUs (AMD EPYC).", "Our DFT code, r²SCAN single point with band energies (8 atoms, 128 k-points, bands at 4 k-points): 15 s on 4 vCPUs (AMD EPYC).", "Our DFT code, r²SCAN DFPT permittivity and Born charges with their ground state (8 atoms, 60 k-points): 2.8 min on 16 vCPUs (AMD EPYC).", "Our DFT code, r²SCAN DFPT Γ-point phonons with their ground state (8 atoms, 60 k-points): 13 min on 16 vCPUs (AMD EPYC).", "pydefect, finite-size charge corrections, 12 runs: 2 to 3 s each on 4 vCPUs, summing to 26 s.", "Our DFT code, HSE06 single point of the perfect supercell for the step to the valence-band top (48 atoms, 1 k-point): 68 s on 16 vCPUs (Intel Xeon).", "Our DFT code, HSE06 single point with band edges for the step to the valence-band top (8 atoms, 125 k-points): 66 s on 16 vCPUs (Intel Xeon).", "Its runs, timed or not, include those on the perfect crystal, and the semilocal search for the defect's structures."]}}